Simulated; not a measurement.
{"formula": "CdPoI", "space_group": "C2/m", "property": "refractive index and optical absorption", "method": {"name": "r²SCAN+rVV10 by independent particles, moved to HSE06's gap, without excitons, local fields, phonons or spin–orbit coupling", "program": "dft", "known_error": "In our tests on 54 crystals with direct gaps over 1.2 eV, it missed the refractive index measured below the gap by 3% on average, while Abbe numbers were about a quarter too high, and absorption near the edge was often only half the measured."}, "notes": ["Local fields would lower the index and the absorption most for light polarised perpendicular to its layers. In our tests on four layered semiconductors, that index less the one within the layers was 0.2 to 0.6 too high, so a large birefringence may be half the real one, and a small one many times too small or of the wrong sign. If p, d or f levels of Po and I form a band edge, spin–orbit coupling mixes them, which can brighten a weak or forbidden transition, though not one that parity forbids, and can shrink the spread between polarisations.", "The onsets share the error of HSE06's gap. We have no test against measurement on compounds of Po or At, and in our tests on 56 of Tl, Pb or Bi, HSE06 without spin–orbit coupling missed the measured gap by 0.5 eV on average, and was usually too wide.", "Coordinates of k are in the reciprocal axes of the conventional cell.", "The remaining notes are on the crystal's structure and ground state.", "Nearly all the compounds of Po from which the hull is built are copies of like elements' compounds, so a missing competing phase is likelier than usual.", "The ground state's two gaps alone don't show whether spin–orbit coupling has inverted the bands.", "Without spin–orbit coupling, the gap in r²SCAN+rVV10 of a compound of Pb, Bi or Po can be far wider than the real one, as it is in PbTe and Bi₂Te₃.", "With spin–orbit coupling a gap in r²SCAN+rVV10 is usually too narrow, unless the bands are inverted, so it needn't be nearer the real one than the gap without."], "caution": "Some of these results are doubtful; see the notes after them.", "values": {"refractive_index_at_long_wavelengths": 2.67, "electronic_permittivity": 7.14, "refractive_index_at_589_nm": 3.08, "refractive_index_at_589_nm_by_polarisation": {"at 40° from c": 2.78, "along b": 2.88, "at 45° from a": 3.52}, "birefringence_at_long_wavelengths": 0.468, "birefringence_at_589_nm": 0.742, "abbe_number": null, "onset_of_direct_absorption_at_1_per_μm_eV": 1.5, "onset_above_band_gap_eV": 0.3, "onset_of_direct_absorption_at_10_per_μm_eV": 2.62, "direct_absorption_at_589_nm_per_μm": 1.0, "efficiency_of_an_ideal_solar_cell_0.5_μm_thick_by_direct_absorption_percent": 21.6}, "structure": {"cell": {"a": 12.834, "b": 4.569, "c": 7.918, "beta": 95.71}, "sites": [["Cd", "4i", 0.0673, 0, 0.2886], ["Po", "4i", 0.3905, 0, 0.9175], ["I", "4i", 0.1484, 0, 0.6374]], "relaxed_in": "r²SCAN+rVV10", "starting_structure": "a guess, made by putting other elements into another crystal's structure, with its cell estimated from like compounds, by learned potentials and a fit to DFT's volumes"}, "ground_state": {"method": "r²SCAN+rVV10", "program": "dft", "energy_above_hull_meV_per_atom": 27, "magnetic_order": "none"}, "notes_on_the_results": {"notes": ["Every transition is moved up by 0.36 eV, which makes the least direct gap 1.45 eV, as in HSE06. The band gap in HSE06 is 1.21 eV, and without phonons nothing is absorbed between the two.", "The transition across r²SCAN+rVV10's least direct gap, at a point near k = (0.58, 0, 0.08), is weak: its Kane energy 2|p|²/m is 0.83 eV, as a mean over polarisations. The first transition at that point whose mean Kane energy is 1 eV or more lies 0.82 eV higher.", "Some polarisation reaches 1 per μm at 1.46 eV, and at 2.44 eV all of them do, a spread of 0.98 eV. The first polarisation lies along b and the last at 5° from a, 90° apart.", "Up to 8 eV, the mean ε₂, smoothed by 0.1 eV, has peaks of 0.76 at 1.7 eV, 14 at 3.5 eV and 6.6 at 6.5 eV.", "Light of 589 nm lies above the direct gap, so the index there is the real part of a complex one, which we haven't tested and which can change fast with the wavelength. The mean index rises by 0.5098 from 656 to 486 nm, for an Abbe number of 4.1, which doesn't count, since the crystal absorbs at or near those wavelengths.", "Sunlight (AM1.5G) offers 39.7 mA/cm² above the band gap of 1.21 eV, of which a film 500 nm thick on a mirror, with no reflection at its front, absorbs 26.0 by direct transitions. With only the radiative loss of a perfect absorber with that gap, a film's efficiency would be 21.6%.", "Spin–orbit coupling, which is left out, narrows the least direct gap by 0.21 eV, and may move the onsets by as much. The absorption at 589 nm could then be much stronger."]}, "run_times": {"this_property": ["HSE06 single point with band energies (6 atoms, 72 k-points, bands at 6 k-points): 50 s on 16 vCPUs (Intel Xeon).", "r²SCAN+rVV10 single point with independent-particle optics, 2 runs (6 atoms, 162 k-points): 63 s (1 k-point for the optics, 12 empty bands) and 43 min (40 empty bands, k·p interpolation between the k-points) on 4 vCPUs (Intel Xeon).", "Together these used 3.2 vCPU-hours."]}}